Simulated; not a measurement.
{"step": "CH2CCH* → CHCCH* + H*", "face": "CoSi₂(110)", "about": "Part of a network of reactions for the thermal atomic layer deposition of CoSi2 on itself. The slab was cut from the crystal at rev-vdW-DF2's lattice (a = 5.349 Å), and is 7.6 Å thick, with its lowest 60% of atoms held and Co and Si outermost. In rev-vdW-DF2 its surface energy is 16% above that of the lowest face that was tried, (111), at chemical potentials midway between those of the film's equilibria with its two neighbouring solids. In rev-vdW-DF2's tests of this slab with Cl, CO and an adatom, a finer k-mesh than the energies' moved an energy of adsorption by up to 0.03 eV (1.8%), a wider cell (where the site was the same) by 0.02 eV (1.3%), and more held layers by 0.03 eV (1.8%), where the percentages are of those energies' mean size.", "method": "Plane-wave PAW DFT in our DFT code. rev-vdW-DF2 made the structures and vibrations, from starts that learned potentials proposed, and r²SCAN+rVV10, optB88-vdW and RPBE are single points on those structures. optB88-vdW is close kin to rev-vdW-DF2, so their agreement shows little, and RPBE has no dispersion, so it binds large fragments too weakly. A star marks what is adsorbed. Each fragment is alone in its cell on a clean face, where a film that grows is crowded and rough. Energies are electronic, with no zero-point energy unless they say so. The slab is Co30Si60, with its lowest 54 atoms held, in a cell of 1.21 nm² by 22.5 Å, with a dipole correction. Its k-mesh is 2×2 shifted for structures and 3×3 shifted for energies, which are extrapolated from a Gaussian smearing of 0.2 eV. Each energy had a search for lower electronic states. rev-vdW-DF2's also tested for a magnet, and the other methods have spin only where it found one. Wavenumbers are with the slab held still, so by the reduced mass the stretch of a bond to one of its atoms is too low, by up to about half where that atom is much the lighter. Reactants and products are each at their lowest found, and apart, from runs that aren't among those timed here. Atoms count as bonded within 1.22 times the sum of their covalent radii plus 0.1 Å, and hollows of different stacking aren't told apart.", "search": "The learned potential PET-MAD began 18 scans and 40 guesses with the bonds half made, and refined the lowest, which it also tried at 24 other places. Another learned potential climbed from 32 copies of the lowest tops. DFT tried 2 of the lowest paths, and a lower one may exist. Moves between sites and conformers are taken to be faster than the step. One calculator jumped between all these structures, which is the likely cause of any warning on its trajectory's energy.", "known_errors": ["Against 15 barriers of small molecules on Ru, Rh, Ir and NiAl, derived from measurements (three are those of functionals that match molecular beams, one of them RPBE), the mean absolute error was 0.41 eV (46% of the mean size) in rev-vdW-DF2, 0.50 (55%) in r²SCAN+rVV10, 0.35 (39%) in optB88-vdW and 0.16 (18%) in RPBE. On average rev-vdW-DF2 put the 7 from the gas 0.56 eV (77%) too low, the 5 splittings on the surface 0.29 eV (31%) too low and the 3 recombinations 0.28 eV (22%) too high. In rev-vdW-DF2, 29 differences between them of over 0.2 eV (0.87 on average) were 58% off, and 86% had the right sign. So rev-vdW-DF2 missed our pass mark (0.2 eV and 25%, with differences under 50% off and 85% right in sign). RPBE met it. Trends between faces are barely tested. No measured case had a halogen, a precursor or a large ligand, or was on Mo or a silicide.", "A random 162 steps were searched again on PET-MAD alone, about three times as hard and from another seed. In rev-vdW-DF2 its top was over 0.1 eV lower (about 14% of a typical barrier) in 24, and that much higher in 11. Only 10 of the lower ones were converged saddles that lead to the products, and those were at most 0.5 eV lower.", "As a test of the program alone, VASP made r²SCAN+rVV10 single points on the same structures for 1099 steps of smaller fragments without spin. Its barriers differed from our DFT code's by a mean 0.004 eV (0.6% of their mean size), and by at most 0.03."], "outcome": "The top is a saddle that was converged on DFT's forces, with a negative curvature along its mode. DFT relaxations from its two sides gave the structures before and after it. Those could stop at 0.05 eV/Å, so either may be a shelf and no true minimum.", "top_above_the_reactants_eV": {"rev-vdW-DF2": 1.06, "r²SCAN+rVV10": 1.04, "optB88-vdW": 1.2, "RPBE": 1.21, "range": "0.17 eV, 15% of their mean size (0.16 eV without RPBE)"}, "reaction_energy_eV": {"rev-vdW-DF2": 0.65, "r²SCAN+rVV10": 0.52, "optB88-vdW": 0.7, "RPBE": 0.59, "range": "0.18 eV, 29% of their mean size (0.18 eV without RPBE)", "signs": "agree"}, "rates": {"about": "By transition-state theory, at kT/h over the highest in free energy of the top and the two sides, with no tunnelling, diffusion or count of equivalent paths. Where two fragments meet, a constant is per site, and is to be multiplied by both coverages. The adsorbate's atoms vibrate harmonically on a rigid slab, with imaginary modes and those under 50 cm⁻¹ raised to that, which understates the entropy of what is loosely bound.", "°C": [200, 300, 400], "forward": {"rev-vdW-DF2_zero_point_change_to_the_top_eV": -0.2, "rev-vdW-DF2_prefactor_over_the_top_at_300_°C_per_s": "1.3e+13", "log10_rate_constant_per_s": {"rev-vdW-DF2": [3.8, 5.5, 6.7], "r²SCAN+rVV10": [4.1, 5.8, 6.9], "optB88-vdW": [2.4, 4.3, 5.7], "RPBE": [2.2, 4.2, 5.6], "range": [1.9, 1.6, 1.3], "range_without_RPBE": [1.7, 1.5, 1.2]}}, "backward": {"rev-vdW-DF2_zero_point_change_to_the_top_eV": -0.05, "rev-vdW-DF2_prefactor_over_the_top_at_300_°C_per_s": "6.8e+12", "log10_rate_constant_per_s": {"rev-vdW-DF2": [8.8, 9.6, 10.1], "r²SCAN+rVV10": [7.8, 8.8, 9.4], "optB88-vdW": [8.0, 8.9, 9.5], "RPBE": [6.7, 7.8, 8.6], "range": [2.1, 1.8, 1.5], "range_without_RPBE": [1.0, 0.8, 0.7]}}}, "in_rev-vdW-DF2": {"apart": {"CH2CCH*": "C to 1 Co and 1 Si (×2); C to 1 Co", "CHCCH*": "C to 1 Co and 1 Si (×2); C to 1 Si", "H*": "H to 1 Co and 1 Si"}, "along_the_path": {"before": {"eV_against_the_top_on_the_structures_mesh": -0.57, "parting_C4–H5_Å": 1.13, "bonded": "C to 1 Co and 1 Si (×2); C to 1 Si"}, "top": {"eV_against_the_top_on_the_structures_mesh": 0.0, "parting_C4–H5_Å": 1.76, "bonded": "C to 1 Co and 1 Si (×2); C to 1 Si; H to 1 Co"}, "after": {"eV_against_the_top_on_the_structures_mesh": -0.3, "parting_C4–H5_Å": 2.84, "bonded": "C to 1 Co and 1 Si (×2); C to 1 Si; H to 1 Co and 1 Si"}}, "at_the_top": {"bonds_to_the_slab_Å": {"C1–Si(s)": [1.88], "C1–Co(s)": [2.31], "C3–Si(s)": [1.92], "C4–Si(s)": [1.96], "C4–Co(s)": [2.06], "H5–Co(s)": [1.51]}, "own_bonds_Å": {"C1–H2": 1.11, "C1–C3": 1.39, "C3–C4": 1.45, "C4–H6": 1.1}, "bader_charge_e": -2.05, "bader_charges_e": {"C1": -0.79, "H2": 0.05, "C3": -0.61, "C4": -0.69, "H5": -0.08, "H6": 0.07}, "work_function_eV": {"clean": 5.09, "with_it": 4.79}, "d_band_centre_of_the_bonded_atoms_when_clean_eV": -1.17, "largest_move_of_a_slab_atom_Å": 0.27, "wavenumbers_cm-1": "708i 203 281 348 425 449 489 550 626 657 806 985 1035 1104 1324 1908 2922 2992", "structure_Å": "C1 0.00 0.00 1.29; H2 0.38 0.63 2.11; C3 -1.36 -0.28 1.14; C4 -2.57 0.46 1.43; H5 -3.89 -0.70 1.58; H6 -2.79 0.83 2.44; Co(s) 1.35 1.42 0.06; Si(s) 0.96 -0.93 -0.03; Si(s) -1.77 -1.73 -0.05; Co(s) -3.86 -0.42 0.10; Si(s) -3.01 1.79 0.05"}}, "run_times": ["a search for a fragment's poses with the learned potential PET-MAD (96 atoms): 571 s on 16 vCPUs (AMD EPYC).", "a search for a step's saddles with the learned potential PET-MAD (96 atoms): 1,159 s on 16 vCPUs (AMD EPYC).", "rev-vdW-DF2 search for a saddle and its ends in our DFT code, with the learned potential PET-MAD choosing the steps (96 atoms): 673 s on 16 vCPUs (Intel Xeon).", "rev-vdW-DF2 relaxation of a slab in our DFT code (90 atoms): 25 s on 16 vCPUs (AMD EPYC).", "rev-vdW-DF2 single point on a slab in our DFT code, with a search for lower electronic states, 3 runs (90 to 96 atoms): 28 to 293 s each on 16 vCPUs (AMD EPYC).", "r²SCAN+rVV10 single point on a slab in our DFT code, with a search for lower electronic states, 2 runs (90 to 96 atoms): 200 to 234 s each on 16 vCPUs (AMD EPYC, Intel Xeon).", "optB88-vdW single point on a slab in our DFT code, with a search for lower electronic states, 2 runs (90 to 96 atoms): 46 s each on 16 vCPUs (AMD EPYC, Intel Xeon).", "RPBE single point on a slab in our DFT code, with a search for lower electronic states, 2 runs (90 to 96 atoms): 50 to 112 s each on 16 vCPUs (Intel Xeon).", "searches for saddles and their ends with a learned potential, and not DFT (96 atoms): 20 s on one shared H100.", "rev-vdW-DF2 force constants of an adsorbate by finite differences in our DFT code (96 atoms): 675 s on 16 vCPUs (AMD EPYC)."]}